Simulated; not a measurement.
{"formula": "CdZn4Se5", "space_group": "I-4m2", "property": "point defect", "of": {"defect": "Zn vacancy", "site": ["Zn", "4e", 0, 0, 0.3944]}, "method": {"name": "HSE06 supercell at one k-point, with the atoms held where r²SCAN left them after a search in PBEsol, and corrected for its size", "program": "VASP 6.6.1, with our DFT code for the band gap and the permittivities, and pydefect 0.10.1 for the correction", "known_error": "This sort of defect wasn't checked systematically, but donors' levels deeper than 0.1 eV were 0.3 eV from measured ones on average, and anion vacancies' 0.5 eV; it binds localised holes less deeply than our study in r²SCAN, by up to 2 eV in the widest gaps."}, "notes": ["VASP then ran HSE06 on six of the defect's structures and on the perfect cell, with the atoms held. Those are the states that were stable in r²SCAN or might become so, and the hybrid hasn't tested any other charge. The valence-band top is the perfect cell's highest level, moved by r²SCAN's step from its k-point to the true top, and the gap of 2.1 eV is HSE06's by our DFT code.", "At a charge of 0 or above, the vacancy's holes can bond the anions around it in many ways. So further starting structures brought those anions together, or moved one towards the empty site. The most promising new structures, if any, were also relaxed in r²SCAN, and count where it finds them clearly lower. A still lower one isn't ruled out.", "The remaining notes are on the crystal's structure and ground state.", "The gap in r²SCAN is typically 20 to 30% too narrow, by our tests."], "caution": "Some of these results are doubtful; see the notes after them.", "structure": {"cell": {"a": 4.057, "c": 28.986}, "sites": [["Cd", "2a", 0, 0, 0], ["Zn", "4e", 0, 0, 0.2019], ["Zn", "4e", 0, 0, 0.3944], ["Se", "2c", 0, 0.5, 0.25], ["Se", "4f", 0, 0.5, 0.0578], ["Se", "4f", 0, 0.5, 0.6537]], "relaxed_in": "r²SCAN", "starting_structure": "a calculated one from the Materials Project"}, "values": {"host_band_gap_eV": 2.11, "stable_charges": [2, 0, -2], "further_charges_may_be_stable": true, "transition_levels": [{"charges": "+2/0", "above_valence_band_eV": 0.34, "below_conduction_band_eV": 1.77}, {"charges": "0/-2", "above_valence_band_eV": 0.66, "below_conduction_band_eV": 1.45}]}, "ground_state": {"method": "r²SCAN", "program": "our DFT code", "energy_above_hull_meV_per_atom": 9, "magnetic_order": "none"}, "notes_on_the_results": {"notes": ["Charges from +4 to −2 were calculated, in a supercell of 90 atoms whose images lie 12.2 Å apart. There, at one mean-value k-point, away from Γ, VASP relaxed 36 defect structures with PBEsol, and then, with r²SCAN, the best at each charge that the defect held. A relaxation stops, often at its first step in the second functional, once it is predicted to gain under 4 meV more in the first or 8 meV in the second, and that gain is counted. One that runs out of steps may have up to 50 meV left. The size correction (after Kumagai and Oba) uses a static permittivity of 9.6 to 9.8 by axis. Of two sites it is on the one that is lowest at a charge of −2, by 0.06 eV in PBEsol. Its other charges were started only there, and on another site its levels may differ.", "As the Fermi level rises through the gap, the defect's charge goes from +2 to 0, then −2. (+2/0) lies 0.34 eV above the valence-band top and 1.77 eV below the conduction-band bottom. It takes more than one electron at once, and there the charge +1 lies at most 0.34 eV higher (which is what a free hole adds to the charge of 0), so the size of any negative U isn't known. (0/−2) lies 0.66 eV above the valence-band top and 1.45 eV below the conduction-band bottom. It takes more than one electron at once, but there the charge −1 lies 0.01 eV higher, so near that a negative U isn't shown.", "Counting from the valence-band top, the study from r²SCAN's energies, in the same gap, has (+2/−1) unsettled at 0.26 eV; (−1/−2) at 0.93 eV. That study's energy at a charge of −1 isn't plain r²SCAN's, whose self-interaction tends to spread a carrier. The trapped hole's energy is taken from its orbital, as calculated in the same structure without that carrier.", "At a charge of −2, its 4 nearest Se (at first 2.46 Å away) move about 0.1 Å inwards. At a charge of 0, its 4 nearest Se (at first 2.46 Å away) move by 0.1 to 0.5 Å inwards, and two Se have formed a bond of 2.40 Å. At a charge of +2, one Se atom nearby moves 3.0 Å, into the empty site, and then has 3 Se at 2.56 to 2.58 Å.", "With self-interaction taken out, the study in r²SCAN traps a hole 0.93 eV from the valence-band top, at a charge of −1. Methods can differ by half an eV or more on such a carrier, even on one structure.", "At a charge of +2 it has in effect become Se on Zn's site beside a vacancy of Se. No barrier to that change was calculated, so a plain vacancy may persist, with other levels. Only the nearest neighbours are listed, so longer bonds may be left out.", "The remaining notes are on the crystal's structure and ground state.", "Learned potentials relaxed some other structures of this formula and put them higher, and DFT didn't calculate them, so one may still be lower."]}, "run_times": {"this_property": ["Our DFT code, r²SCAN single point (10 atoms, 49 k-points): 10 s on 4 vCPUs (AMD EPYC).", "Our DFT code, HSE06 single point with band energies (10 atoms, 49 k-points, bands at 1 k-point): 58 s on 16 vCPUs (AMD EPYC).", "Our DFT code, r²SCAN single point with band energies (10 atoms, 81 k-points, bands at 4 k-points): 14 s on 4 vCPUs (AMD EPYC).", "Our DFT code, r²SCAN DFPT Γ-point phonons, permittivity and Born charges with their ground state (10 atoms, 81 k-points, 200-point k-mesh for the density and further k-points of its own for the field's response): 99 s on 16 vCPUs (AMD EPYC).", "pydefect, finite-size charge corrections, 48 runs: 2 to 8 s each on 4 vCPUs, summing to 2.3 min.", "Its runs, timed or not, include those on the perfect crystal, and the semilocal search for the defect's structures."]}}